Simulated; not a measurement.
{"formula": "Sr3Cu2TaO9", "space_group": "P-3m1", "property": "electric field gradients and quadrupole couplings", "method": {"name": "r²SCAN", "program": "dft", "known_error": "In our tests on 74 crystals, none a known magnet or with a U, 83 quadrupole couplings lay typically 10% from the measured ones, but small ones can be far off, and in four salts with nearly degenerate d orbitals Fe's Mössbauer splittings were mostly 1.6 to 3 times too large."}, "notes": ["Spin–orbit coupling is left out, which can move the gradients at and beside Ta. In our tests it moved some heavy elements' by next to nothing, and Bi's in Bi₂Se₃ by over half.", "The gradients are those of the magnetic state, whose order, uneven filling of the orbitals or slight distortion can give a site a gradient or an asymmetry that the structure's symmetry forbids.", "The remaining notes are on the crystal's structure and ground state.", "Without a U, r²SCAN can turn an insulating oxide or halide with moments into a metal.", "r²SCAN can give a metal moments that are too large, or that the real one lacks, and can choose the wrong order."], "caution": "Some of these results are doubtful; see the notes after them.", "values": {"sites": null}, "structure": {"cell": {"a": 5.504, "c": 6.756}, "sites": [["Sr", "1a", 0, 0, 0], ["Sr", "2d", "1/3", "2/3", 0.3143], ["Cu", "2d", "1/3", "2/3", 0.8376], ["Ta", "1b", 0, 0, 0.5], ["O", "3e", 0.5, 0, 0], ["O", "6i", 0.1674, 0.8326, 0.6686]], "relaxed_in": "r²SCAN", "starting_structure": "a calculated one from the Alexandria database"}, "ground_state": {"method": "r²SCAN", "program": "dft", "energy_above_hull_meV_per_atom": 73, "magnetic_order": "antiferromagnetic"}, "notes_on_the_results": {"notes": ["The gradients are for atoms at rest. Vzz is the tensor's principal value of largest size, in 10²¹ V/m², and η its asymmetry. C_Q is the size of eQVzz/h, for ⁶³Cu, which has spin 3/2 and Q = −220 mb (Stone, IAEA, INDC(NDS)-0833, 2021). A site's number counts its element's sites in the structure's order. None is given as a value, since a gradient at Cu didn't settle.", "The gradient at Cu didn't settle, since its Vzz of about +0.08 changes by 0.05 on a coarser mesh of k-points.", "Vzz at other sites: Sr1 +1.77, Sr2 −0.71, Ta −0.70, O1 +20.9, O2 +8.13. Vzz at Ta is unsure, since it changes much with the k-points.", "At another element's site that isn't called unsure, a coarser mesh of k-points may change the gradient by up to a quarter, or by 0.04 × 10²¹ V/m² where it is small."]}, "run_times": {"this_property": ["r²SCAN single point with electric field gradients, 2 runs (30 atoms, spin-polarised): 27 s (400 k-points) and 46 s (144 k-points) on 16 vCPUs (AMD EPYC)."]}}